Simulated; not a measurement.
{"formula": "Cu2ZnIn2S5", "space_group": "Cm", "property": "point defect", "of": {"defect": "Zn on In's site", "site": ["In", "2a", 0.8025, 0, 0.8183]}, "method": {"name": "HSE06 supercell at one k-point, with the atoms held where r²SCAN left them after a search in PBEsol, and corrected for its size", "program": "VASP 6.6.1, with our DFT code for the band gap and the permittivities, and pydefect 0.10.1 for the correction"}, "notes": ["Only the nearest neighbours are listed, so longer bonds may be left out.", "A shallow level's depth isn't the hybrid's own, since the model takes its mass and permittivity from the study in r²SCAN.", "The remaining notes are on the crystal's structure and ground state.", "r²SCAN puts Cu's and Ag's filled d levels too high, so such a compound's gap is typically 0.6 to 1.1 eV too narrow, and can close."], "caution": "Some of these results are doubtful; see the notes after them.", "values": {"host_band_gap_eV": 1.16, "stable_charges": [0, -1], "transition_levels": [{"charges": "0/-1", "above_valence_band_eV": 0.09, "below_conduction_band_eV": 1.07, "kind": "shallow acceptor"}]}, "structure": {"cell": {"a": 20.263, "b": 3.91, "c": 5.477, "beta": 105.68}, "sites": [["Cu", "2a", 0, 0, 0], ["Cu", "2a", 0.1998, 0, 0.2017], ["Zn", "2a", 0.4062, 0, 0.4154], ["In", "2a", 0.5965, 0, 0.6031], ["In", "2a", 0.8025, 0, 0.8183], ["S", "2a", 0.1005, 0, 0.3269], ["S", "2a", 0.3004, 0, 0.5311], ["S", "2a", 0.4963, 0, 0.7749], ["S", "2a", 0.7001, 0, 0.98], ["S", "2a", 0.9073, 0, 0.1755]], "relaxed_in": "r²SCAN", "starting_structure": "a calculated one from the Materials Project"}, "ground_state": {"method": "r²SCAN", "program": "our DFT code", "energy_above_hull_meV_per_atom": 12, "magnetic_order": "none"}, "notes_on_the_results": {"notes": ["Charges from +1 to −1 were calculated, in a supercell of 50 atoms whose images lie 9.5 Å apart. There, at one mean-value k-point, away from Γ, VASP relaxed nine defect structures with PBEsol, and then, with r²SCAN, the best at each charge that the defect held. A relaxation stops, often at its first step in the second functional, once it is predicted to gain under 4 meV more in the first or 8 meV in the second, and that gain is counted. One that runs out of steps may have up to 50 meV left. The size correction (after Kumagai and Oba) uses a static permittivity of 10.5 to 10.9 by axis, from our DFT code's perturbation theory with r²SCAN. That functional gives this crystal a direct gap of only 0.32 eV, so the permittivity is a rough one, from a coarse k-mesh that avoids the points of high symmetry. Of two sites it is on the one that is lowest at a charge of −1, by 0.31 eV in PBEsol. Its other charges were started only there, and on another site its levels may differ.", "VASP then ran HSE06 on two of the defect's structures and on the perfect cell, with the atoms held. Those are the states that were stable in r²SCAN or might become so, and the hybrid hasn't tested any other charge. The valence-band top is the perfect cell's highest level, moved by r²SCAN's step from its k-point to the true top, and the gap of 1.2 eV is HSE06's by our DFT code.", "As the Fermi level rises through the gap, the defect's charge goes from 0 to −1. (0/−1) is shallow: no deeper state of its hole was found, and a hydrogen-like model with a calculated band mass of 0.74 free-electron masses binds it by roughly 0.088 eV. No positive state was found to be stable in the gap.", "Counting from the valence-band top, the study from r²SCAN's energies, in the same gap, has (0/−1) shallow, about 0.088 eV from the valence-band top by a hydrogen-like model.", "At a charge of −1, it has 4 S at 2.33 to 2.38 Å, where In had 4 S at 2.47 to 2.50 Å.", "In HSE06 some of the charge is in a band at a charge of 0, so that state is left out.", "These further numbers aren't settled. A state at a charge of 0 isn't counted, since some of the charge is in a band. If it is counted, then by HSE06's own states, at 0 and −1, (0/−1) lies 0.01 eV inside the valence band. The energy of so spread a hole depends on the cell. At its one k-point, the perfect crystal's highest filled level lies 0.32 eV below the valence-band top, and the hole gains up to 0.13 eV by exchange with itself."], "on_the_method": {"known_error": "This sort of defect wasn't checked systematically, but donors' levels deeper than 0.1 eV were 0.3 eV from measured ones on average, and anion vacancies' 0.5 eV."}}, "run_times": {"this_property": ["Our DFT code, r²SCAN single point (10 atoms, 48 k-points): 11 s on 4 vCPUs (Intel Xeon 6975P-C).", "Our DFT code, HSE06 single point (10 atoms, 100 k-points): 2.9 min on 16 vCPUs (AMD EPYC).", "Our DFT code, r²SCAN single point with band energies (10 atoms, 100 k-points, bands at 4 k-points): 15 s on 4 vCPUs (AMD EPYC).", "Our DFT code, r²SCAN DFPT permittivity and Born charges with their ground state (10 atoms, 48 k-points): 2.2 min on 16 vCPUs (AMD EPYC).", "Our DFT code, r²SCAN DFPT Γ-point phonons with their ground state (10 atoms, 48 k-points): 14 min on 16 vCPUs (AMD EPYC).", "pydefect, finite-size charge corrections, 9 runs: 2 to 3 s each on 4 vCPUs, summing to 22 s.", "Its runs, timed or not, include those on the perfect crystal, and the semilocal search for the defect's structures."]}}